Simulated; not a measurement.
{"property": "capture of carriers at a defect's level", "host": "α-quartz SiO₂", "formula": "SiO2", "space_group": "P3_221", "defect": "an interstitial Ir", "symbol": "Ir_i", "level": "(-1/-2)", "method": "Every value is calculated by DFT, and not measured, in our plane-wave PAW DFT code. Each is under its method's name: the screened hybrid HSE06; DD-r²SCAN, which is r²SCAN with a share of 1/ε∞ = 0.417 of unscreened exact exchange; the middle-range hybrid HISS; or plain r²SCAN, whose gap is too narrow. The cell has 144 sites, on r²SCAN's lattice, with one mean-value k-point and smooth cutoffs centred on 510 eV (HSE06 and HISS) and 570 eV (DD-r²SCAN and r²SCAN). Each charge's start came from a search of many sites, shapes and spins in r²SCAN and HSE06. HSE06 relaxed those starts. To find two states that a downhill path joins, one charge's structure is then given the other charge and relaxed. Each method relaxed both states at those spins, and followed each along the line through the minima, with closed shells kept unpolarised. Lower electronic states were searched for at both minima's structures, and not at the other points. The points take a looser SCF tolerance than the default, which moved a test's energy by under 0.2 meV. Where the carrier leaves its orbital on the defect, the difference of the two curves is extended as a straight line. Levels have Kumagai and Oba's correction (Phys. Rev. B 89, 195205), and count from that method's own band edges. The ions beyond the cell are added, as a second vibration that a point charge displaces, to the relaxation energies, Huang–Rhys factors, light, barriers and cross-sections. Cross-sections follow Alkauskas, Yan and Van de Walle (Phys. Rev. B 90, 075202), on each method's anharmonic curves. All take HSE06's electron–phonon coupling with the bands within 26 meV of the edge, uncorrected for the cell's charge, and a point charge's Sommerfeld factor at HSE06's harmonic mean mass. That analysis is by our own code. There is no spin–orbit coupling, dispersion term, vibrational entropy or narrowing of the gap by vibrations.", "lab_check": {"result": "This kind missed most of the marks that were set before it was compared with measurements. Only its levels passed. The figures are HSE06's, mostly for Si, Ge and GaN, and no gate oxide or silicon nitride was checked.", "levels": "Passed in HSE06 and DD-r²SCAN, and missed in the other two. 55 of 57 were found, and missed by 0.13 eV on average (10% of the gap), and by up to 0.67. DD-r²SCAN's missed by 0.13, HISS's by 0.18 and r²SCAN's by 0.28. Differences within a host missed by 0.14 eV, which is 90% of their mean size, though those over 0.2 eV had the right sign in 93% of pairs. The only three in oxides (Ga₂O₃ and ZnO) were all about 0.4 eV too shallow (34 to 71% of their depth). HSE06's gaps of GaN and AlN are 8% too narrow, and the other hybrids' 5 to 16% too wide. Oxides' gaps may be further off.", "relaxation_energies": "Missed. 20 were too large by 0.17 eV on average (53% of the measured mean), as an offset and not a factor, and the other hybrids' were larger still. In GaN about 0.07 eV of that comes from how the measured ones are defined. Changes within a host were good to 28%, and those over 0.1 eV had the right sign in 96% of pairs. Ten phonon energies were 37% too low, largely as they leave out the ions beyond the cell.", "light": "Missed. All 16 energies were too low, by 0.45 eV on average (17%; DD-r²SCAN's missed by 12% and HISS's by 11%) and by up to 1.3 in ZnO, though changes over 0.2 eV within a host all had the right sign. Ten widths in GaN were within 11% on average, but their order was unreliable.", "cross_sections": "Missed badly. 30 of 44 got a value. The 16 that release under three times their relaxation energy were off by a median factor of 10, and by up to 10⁵. The other 14 were off by a median factor of about 6,000, and by up to 10¹⁰ or more, nearly all too low, as were all 7 at attractive centres.", "barriers": "Missed. The cross-sections' own had a value for only 11, which missed by 0.02 eV on average, or as much as their size. Of the 16 classical barriers on the curves, 8 were under 0.1 eV, and the rest were 0.12 to 2.3 eV. So a high barrier or a small cross-section here doesn't show that the real capture is slow."}, "known_error": "A random sample, of 69 levels of 25 defects, was repeated in HSE06 in a cell about twice as large, at one k-point. In gaps over 2 eV the levels moved by 0.3% of the gap on average, the relaxation energies by 1.5% of their mean and the barriers by 5% of theirs. In narrower gaps those were 1.3%, 7% and 27%, the last mostly in a few cases. Cross-sections typically moved under twofold, but at worst by over 10⁵ (in Ge). By the later, fuller set of those repeats, about one in nine distances between the minima, and one in seven Huang–Rhys factors, moved by 10% or more. Searching 26 crossings in all coordinates changed their barriers by about 20% of their mean, and lowered 5 by over 0.1 eV. In a small cell, VASP's HSE06 repeated 172 sums of the two relaxation energies to 0.3% of their mean in the wider gaps, and to 0.5% in the narrower. In one more it ended in another electronic state, and was 55% higher. A barrier that rests on an extended curve is rough. Searching 47 defects again, with three times the random moves, found a state that was over 0.1 eV lower at 5 of their 154 stable charges (3%), all in oxides.", "definitions": "Q is the mass-weighted distance along the straight line from the higher charge's minimum (x = 0) to the lower's (x = 1). A charge's relaxation energy is its energy at the other's structure above its own minimum. Its phonon energy is from the cell's curvature along Q about that minimum, and its Huang–Rhys factor counts the phonons in its relaxation. A barrier on the curves is the least classical energy at which the two states meet, with the carrier at its band's edge. Tunnelling or a crossing off the line can make a real activation energy far lower, and a repulsive centre's field adds to it. Marcus's is (released − λ)²/4λ, for the mean relaxation energy λ, where the two are within twofold. A capture is inverted if it releases more than the final charge's relaxation energy. Light's energies are vertical ones, between the level and that band's edge. They're given where they lie in the gap and both charges keep the carrier on the defect, and don't show that it glows. A width is at half height, for a Gaussian. It takes one vibration along the line for all those in the cell, and so is narrower than they would give wherever soft and stiff ones both take part. A cross-section is for direct capture by many phonons alone, into one final structure, and is the coefficient over √(3kT/m), with the density-of-states mass. It leaves out capture through excited or hydrogen-like states, other vibrations, Auger capture and light, so a real one can be far larger. The carrier is taken to be in its band, though many oxides trap holes by themselves. A host's atom between the sites, with an empty site beside it, has sometimes just swung aside by about 1 Å, with its bonds whole. A small v is a vacancy.", "notes_with_values_in_HSE06_unless_they_name_another_method": ["Some of these results are doubtful; see the notes after them."], "band_gap_eV": {"HSE06": 7.82, "DD-r²SCAN": 10.58, "HISS": 8.97, "r²SCAN": 6.61}, "level_above_valence_band_eV": {"HSE06": 7.79, "DD-r²SCAN": 9.6, "HISS": 8.58, "r²SCAN": 6.88}, "distance_between_the_minima_u½Å": {"HSE06": 10.97, "DD-r²SCAN": 11.34, "HISS": 11.25, "r²SCAN": 11.1}, "longest_move_of_an_atom_Å": {"HSE06": 0.84, "DD-r²SCAN": 0.88, "HISS": 0.87, "r²SCAN": 0.86}, "part_of_each_relaxation_energy_from_ions_beyond_the_cell_eV": 0.33, "states": [{"charge": -1, "net_spin_μB": 0, "structure_in_HSE06": "One Ir lies between the sites, with 2 O at 2.03 to 2.10 Å and 2 Si at 2.27 Å.", "relaxation_energy_eV": {"HSE06": 1.63, "DD-r²SCAN": 1.69, "HISS": 1.67, "r²SCAN": 1.62}, "phonon_energy_meV": {"HSE06": 22, "DD-r²SCAN": 23, "HISS": 23, "r²SCAN": 22}, "Huang_Rhys_factor": {"HSE06": 61.0, "DD-r²SCAN": 61.0, "HISS": 61.0, "r²SCAN": 61.0}}, {"charge": -2, "net_spin_μB": 1, "structure_in_HSE06": "One Ir lies between the sites, with 2 O at 2.03 to 2.12 Å and 2 Si at 2.30 to 2.31 Å. Of the host's other atoms, these have drawn apart: Si–O from 1.62 to 2.36 Å.", "relaxation_is_a_rough_one_from_an_extended_curve_in": "HSE06, DD-r²SCAN, HISS and r²SCAN", "relaxation_energy_eV": {"HSE06": 2.73, "DD-r²SCAN": 3.05, "HISS": 3.01, "r²SCAN": 2.6}, "phonon_energy_meV": {"HSE06": 23, "DD-r²SCAN": 24, "HISS": 24, "r²SCAN": 23}, "Huang_Rhys_factor": {"HSE06": 110.0, "DD-r²SCAN": 110.0, "HISS": 110.0, "r²SCAN": 100.0}}], "electron_capture": {"reaction": "Ir_i(-1) + e⁻ → Ir_i(-2)", "centre": "repulsive", "energy_released_eV": {"HSE06": 0.04, "DD-r²SCAN": 0.98, "HISS": 0.39, "r²SCAN": -0.27}, "Marcus's_barrier_eV": {"HSE06": 0.53, "DD-r²SCAN": 0.21, "HISS": 0.41, "r²SCAN": 0.67}, "absorbed_light_that_frees_the_carrier_eV": {"HSE06": 1.67, "DD-r²SCAN": 2.67, "HISS": 2.06, "r²SCAN": 1.35}, "doubts_on_the_cross_section": "A point charge overstates the repulsion of so heavy or weakly screened a carrier.", "direct_multiphonon_cross_section_at_300_K_cm²": {"HSE06": "under 1e-24", "DD-r²SCAN": "under 1e-24", "HISS": "under 1e-24", "r²SCAN": "under 1e-24"}, "in_HSE06": {"coupling_eV_per_u½Å": 0.0096, "coupling_taken_at": "Ir_i(-2)", "Sommerfeld_factor_at_300_K": 3.5e-05}}, "hole_capture": {"reaction": "Ir_i(-2) + h⁺ → Ir_i(-1)", "centre": "attractive", "energy_released_eV": {"HSE06": 7.79, "DD-r²SCAN": 9.6, "HISS": 8.58, "r²SCAN": 6.88}, "barrier_on_the_curves_eV": {"HSE06": "over 2.5", "DD-r²SCAN": "over 2.5", "HISS": "over 2.5", "r²SCAN": "over 2.5"}, "Marcus's_barrier_eV": {"HSE06": "over 2.5", "DD-r²SCAN": "over 2.5", "HISS": "over 2.5", "r²SCAN": "over 2.5"}, "emitted_light_eV": {"HSE06": 6.16, "DD-r²SCAN": 7.91, "HISS": 6.91, "r²SCAN": 5.25}, "its_width_at_0_K_eV": {"HSE06": 0.52, "DD-r²SCAN": 0.52, "HISS": 0.52, "r²SCAN": 0.51}, "doubts_on_the_cross_section": "In HSE06 the capture releases over three times its relaxation energy, where one vibration gives far too little, and other routes usually take over. An attractive centre often captures much faster through its hydrogen-like states.", "direct_multiphonon_cross_section_at_300_K_cm²": {"HSE06": "under 1e-24", "DD-r²SCAN": "under 1e-24", "HISS": "under 1e-24", "r²SCAN": "under 1e-24"}, "in_HSE06": {"coupling_eV_per_u½Å": 0.024, "coupling_taken_at": "Ir_i(-2)", "Sommerfeld_factor_at_300_K": 130.0}}, "agreement_between_methods": {"the_level_lies": {"in the gap's upper half": "HSE06, DD-r²SCAN and HISS", "outside the gap": "r²SCAN"}, "the_lower_barrier_on_the_curves_is": {"the electron's": "HSE06, DD-r²SCAN, HISS and r²SCAN"}, "the_electron's_capture_is": {"not inverted": "HSE06, DD-r²SCAN, HISS and r²SCAN"}, "the_hole's_capture_is": {"inverted": "HSE06, DD-r²SCAN, HISS and r²SCAN"}, "range_of_λ_among_the_hybrids_as_percent_of_its_mean": 8}, "atoms_in_HSE06": {"orbital_that_takes_the_carrier": "By Löwdin's projections at x = 0.43 and one k-point, which can make like atoms differ, it has 21% on Si3 (mostly p), 21% on Si1 (mostly p), 19% on Ir1 (mostly p) and 6% on O3 (mostly p), and 4% on the half of the atoms that is furthest from the defect.", "bonds_and_near_distances_that_change_most_Å_from_-1_to_-2": ["Si3–Ir1 3.005 → 2.306", "Si1–O1 1.757 → 2.360", "Ir1–Si2 2.272 → 2.873", "Si3–O2 1.666 → 1.924", "O1–Si2 1.748 → 1.583", "Si3–O3 1.603 → 1.693"], "columns": "atom | place at x = 0, in Å from the defect's middle | move to x = 1, in Å | moments at x = 0 and 1, in μB | Bader charges likewise", "nearest_atoms": ["Ir1 | 0.00 0.00 0.00 | 0.38 -0.15 0.06 | 0.00 0.34 | -0.77 -0.77", "O1 | -1.77 0.92 -0.35 | 0.66 -0.05 -0.51 | 0.00 0.06 | -1.45 -1.47", "O2 | 1.87 -0.90 0.35 | 0.12 -0.25 0.65 | 0.00 0.05 | -1.63 -1.55", "Si1 | -1.95 0.05 1.16 | 0.35 -0.13 0.08 | 0.00 0.14 | 3.20 2.68", "Si2 | -0.52 2.10 -0.69 | -0.10 0.28 -0.17 | 0.00 0.01 | 3.22 3.32", "O3 | 1.01 -1.92 -1.96 | -0.04 -0.37 -0.27 | 0.00 0.04 | -1.69 -1.68", "Si3 | 1.92 -2.21 -0.68 | -0.32 0.25 -0.02 | 0.00 0.16 | 3.34 2.95", "O4 | -1.42 2.75 -1.94 | -0.30 0.38 0.13 | 0.00 0.00 | -1.66 -1.67"]}, "curves_in_HSE06": {"columns": "x | Q in u½Å | the cell's energy in eV above its own minimum, of Ir_i(-1) | of Ir_i(-2). Brackets mark a point that the curve leaves out, as one charge's electrons are changing their state there or before it, and a dash one that wasn't obtained.", "points": ["-0.47 | -5.13 | 2.637 | (3.736)", "-0.36 | -3.99 | 1.433 | (2.600)", "-0.26 | -2.80 | 0.627 | (1.838)", "-0.17 | -1.86 | 0.251 | (1.485)", "0.00 | 0.00 | 0.000 | (1.260)", "0.14 | 1.57 | 0.113 | (1.381)", "0.29 | 3.13 | 0.345 | (1.549)", "0.43 | 4.70 | 0.567 | 1.335", "0.57 | 6.27 | 0.720 | 0.928", "0.71 | 7.83 | 0.829 | 0.493", "0.86 | 9.40 | 0.983 | 0.144", "1.00 | 10.97 | 1.299 | 0.000", "1.15 | 12.57 | 1.915 | 0.190", "1.26 | 13.77 | 2.634 | 0.622", "1.37 | 15.07 | 3.709 | 1.419", "1.49 | 16.38 | 5.156 | 2.619"]}, "host_crystal": {"primitive_cell_Å": ["4.9192 0.0000 0.0000", "-2.4596 4.2602 0.0000", "0.0000 0.0000 5.4160"], "supercell_matrix": [[-2, 1, 0], [-2, -3, 0], [2, 1, 2]], "nearest_image_Å": 13, "means_over_directions_in_r²SCAN": {"optical_permittivity": 2.4, "static_permittivity": 4.5, "mean_longitudinal_optical_phonon_meV": 124}, "masses_of_one_band_and_valley_in_HSE06": {"electron": {"density_of_states": 0.49, "harmonic_mean": 0.49}, "hole": {"density_of_states": 4.2, "harmonic_mean": 3.0}}}, "notes_on_the_results": {"notes_with_values_in_HSE06_unless_they_name_another_method": ["This Ir_i(-2) lies 1.59 eV above the lowest that was found at that charge, and so is metastable. The level between the two charges' lowest states is at 6.20 eV from the valence band's edge.", "In HSE06, DD-r²SCAN, HISS and r²SCAN an atom moves by over 0.6 Å, so one straight vibration describes the change only roughly.", "In DD-r²SCAN the carrier changes its orbital on the defect between the minima. The curves keep to one orbital, so barriers beyond that change are less sure.", "In r²SCAN the level lies outside the gap, so one of the two charges would give up its carrier to a band.", "A level that involves a strongly relaxed state can depend on the cell. "]}, "run_times": ["HSE06 relaxation and search for lower electronic states in our DFT code, 4 runs (145 atoms): 19 to 42 s each on one H200.", "HSE06 in our DFT code: both charges' relaxations, the points of both curves, and the searches for lower electronic states (145 atoms): 139 s on one H200.", "HSE06 relaxation of the perfect supercell, and band edges in the primitive cell, in our DFT code (144 atoms): 15 s on one H200.", "HSE06 electron–phonon couplings with the band edges in our DFT code (145 atoms): 69 s on one H200.", "DD-r²SCAN in our DFT code: both charges' relaxations, the points of both curves, and the searches for lower electronic states (145 atoms): 316 s on one H200.", "DD-r²SCAN relaxation of the perfect supercell, and band edges in the primitive cell, in our DFT code (144 atoms): 16 s on one H200.", "HISS in our DFT code: both charges' relaxations, the points of both curves, and the searches for lower electronic states (145 atoms): 234 s on one H200.", "HISS relaxation of the perfect supercell, and band edges in the primitive cell, in our DFT code (144 atoms): 24 s on one H200.", "r²SCAN in our DFT code: both charges' relaxations, the points of both curves, and the searches for lower electronic states (145 atoms): 646 s on 32 vCPUs (AMD EPYC).", "r²SCAN relaxation of the perfect supercell, and band edges in the primitive cell, in our DFT code (144 atoms): 10 s on 32 vCPUs (AMD EPYC)."]}